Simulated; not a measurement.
{"material": "amorphous Al₆₀Ca₂₆Ba₈Si₆ oxide", "family": "silicate glasses and oxynitrides", "design": {"base": "Al", "second": "Si", "second_percent": 6, "third": "Ca", "third_percent": 26, "fourth": "Ba", "fourth_percent": 8, "nitrogen": 0}, "nominal_atomic_percent": {"Al": 25.42, "Ba": 3.39, "Ca": 11.02, "O": 57.63, "Si": 2.54}, "method": "The learned potential PET-MAD-S 1.6 cooled 6 melts of about 101 atoms (starting temperature 3300 to 3900 K) at 72 to 85 K/ps, with its pressure corrected to DFT's, to 45% of their starting temperature, and then to 300 K in a few ps. r²SCAN+rVV10 then relaxed each glass's atoms and volume at 0 K. Springs kept the hot anions from pairing. So fast a quench leaves more disorder than a real glass has, and the composition may really crystallise or unmix. VASP then calculated the cells in r²SCAN+rVV10 at one k-point, without spin. A cell counts as relaxed if no force is over 0.15 eV/Å. A learned potential proposes how the ions follow a strain or a field, and directions in which it slides are pinned. That can leave one cell's modulus a fifth too high. The moduli are Voigt's averages, an upper bound. Neighbours are counted within 1.32 times the cation's usual distance to its three nearest anions, and their means are over the cations. The mean bond length averages each kind of bond's median. The formation energy is from the elements' crystals and molecules, whose runs had their own cutoff and k-meshes, with no correction. The electrons' responses are plain r²SCAN's. The spectrum is of independent electrons on a finer mesh, with the empty bands raised by HSE06's shift. Tauc's line is fitted where α is 30,000 to 200,000 per cm, and no gap is given where it ends well below the cells' lowest transitions. The index is at 633 nm, from ε∞ in a finite field, with that spectrum's dispersion.", "check_against_measurements": {"summary": "Against measurements on dense films and bulk glasses of oxides and oxynitrides, this method's mean error, and its root-mean-square error in a change, were: density 1% low and 5% (45 cases); Young's modulus 18% low and 21% (29 cases); index 1% high and 3% (34 cases); dielectric constant κ 3% low and 37% (76 cases); Tauc gap 13% low and 23% (31 cases, and 1 with no value). Over amorphous materials of all sorts, they were 1% high and 2% for 50 bond lengths, and 1% high and 13% for 53 coordination numbers. No formation energy or thermal conductivity was compared.", "properties": {"density": {"bar": "met", "least_change_taken_as_resolved": "12%"}, "Young's modulus": {"bar": "missed, with an error in a change of 21% (23% among films), against a bar of 11% and 64% for predicting no change", "least_change_taken_as_resolved": "26%"}, "refractive index": {"bar": "missed, with an error in a change of 4.1% among films, against a bar of 3.5% and 19% for predicting no change", "least_change_taken_as_resolved": "7%"}, "dielectric constant κ": {"bar": "missed, with an error in a change of 37% (45% among films), against a bar of 15% and 90% for predicting no change", "least_change_taken_as_resolved": "45%"}, "Tauc gap": {"bar": "missed, with an error in a change of 23%, against a bar of 9% and 39% for predicting no change", "least_change_taken_as_resolved": "26%"}, "mean bond length": {"bar": "missed, with an error in a change of 2.7% among films, against a bar of 2% and 22% for predicting no change", "least_change_taken_as_resolved": "4%"}, "mean coordination number": {"bar": "missed, with an error in a change of 13% (15% among films), against a bar of 10% and 69% for predicting no change", "least_change_taken_as_resolved": "17%"}}}, "density_g_per_cm3": {"mean": 3.24, "standard_error": 0.036, "cells": 6}, "youngs_modulus_gpa": {"mean": 93.629, "standard_error": 5.858, "cells": 6}, "refractive_index": {"mean": 1.688, "standard_error": 0.007, "cells": 4}, "static_dielectric_constant": {"mean": 9.798, "standard_error": 0.163, "cells": 4}, "tauc_gap_ev": {"mean": 5.415, "standard_error": 0.062, "cells": 4}, "mean_coordination": {"mean": 5.016, "standard_error": 0.046, "cells": 6}, "mean_bond_length_angstrom": {"mean": 2.107, "standard_error": 0.008, "cells": 6}, "formation_energy_ev_per_atom": {"mean": -3.252, "standard_error": 0.009, "cells": 6}, "reuss_lower_bound_on_youngs_modulus_gpa": 78.205, "neighbours": {"Al": {"O": {"number": 4.214, "median_distance_angstrom": 1.776}}, "Ba": {"O": {"number": 7.952, "median_distance_angstrom": 2.835}}, "Ca": {"O": {"number": 6.182, "median_distance_angstrom": 2.405}}, "O": {"Al": {"number": 1.865, "median_distance_angstrom": 1.776}, "Ba": {"number": 0.48, "median_distance_angstrom": 2.835}, "Ca": {"number": 1.172, "median_distance_angstrom": 2.405}, "Si": {"number": 0.172, "median_distance_angstrom": 1.631}}, "Si": {"O": {"number": 4.0, "median_distance_angstrom": 1.631}}}, "spectrum": {"note": "Near and below the gap it includes the defect states that so fast a quench leaves.", "photon_energy_ev": [4.4, 4.9, 5.4, 5.9, 6.4, 6.9, 7.4, 7.9, 8.4], "epsilon_2": [0.003, 0.02, 0.034, 0.111, 0.252, 0.449, 0.758, 1.179, 1.717]}, "notes_on_the_results": {"remarks": ["HSE06's highest filled and lowest empty levels at Γ, which may be a defect's, lie 5.11, 4.20, 4.23, 5.16 eV apart in the cells. It puts the six levels on each side of the gap 1.12 eV further apart, on average, than r²SCAN does.", "Tauc's line is fitted to the cells' mean r²SCAN spectrum of independent electrons, raised by that much, where α is 30,000 to 200,000 cm⁻¹. α first reaches 10,000 cm⁻¹ at 5.65 eV and 100,000 cm⁻¹ at 7.10 eV.", "The cells' own indices are 1.694, 1.690, 1.668, 1.699, and those cells' mean density is 3.248 g/cm³."]}, "run_times": ["melt and quench on the learned potential PET-MAD-S 1.6 (with VASP's single points, to correct its pressure), 6 runs (97 to 102 atoms): 6,918 to 9,320 s each on 4 vCPUs (AMD EPYC).", "r²SCAN+rVV10 relaxation in VASP, 6 runs (97 to 102 atoms): 295 to 727 s each on 16 vCPUs (AMD EPYC, Intel Xeon).", "r²SCAN response to a field in VASP, 4 runs (97 to 102 atoms): 1,169 to 1,685 s each on 16 vCPUs (AMD EPYC, Intel Xeon).", "r²SCAN+rVV10 force constants in VASP, 4 runs (97 to 102 atoms): 790 to 899 s each on 16 vCPUs (AMD EPYC).", "r²SCAN+rVV10 elastic constants in VASP, 6 runs (97 to 102 atoms): 704 to 1,203 s each on 16 vCPUs (AMD EPYC, Intel Xeon).", "HSE06 levels in VASP, 4 runs (97 to 102 atoms): 192 to 406 s each on 16 vCPUs (AMD EPYC, Intel Xeon).", "r²SCAN optical spectrum in VASP, 4 runs (97 to 102 atoms): 482 to 872 s each on 16 vCPUs (AMD EPYC, Intel Xeon)."]}